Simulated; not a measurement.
{"material": "amorphous SiO₂/largely crystalline HfO₂ with an oxide layer of 50% Dy and 50% Gd, at 3.6×10¹⁴ cations/cm²", "family": "thinner and thicker dipole layers between amorphous silica and largely crystalline hafnia", "design": {"dopant": "Dy", "codopant": "Gd", "share": 50, "cations": 4}, "added_cations_1e14_per_cm2": {"Dy": 1.81, "Gd": 1.81}, "method": "Learned potentials made this structure. NEP89 quenched the two films, and PET-MAD relaxed them, and then, with every mass set to 25 u, melted the middle of the stack at 5000 K, held it at 3200 K for 4.5 ps, cooled it to 1400 K in 9 ps and then to 100 K, and relaxed it. r²SCAN in VASP at 420 eV (PAW, Γ point, dipole correction) then relaxed it for up to 12 steps, towards 0.12 eV/Å. Atoms tagged 0 stayed where the potentials put them, and those tagged 2 moved as one body. A threshold shift is the vacuum step of a blank, which is the same stack with a layer of HfO₂, less this stack's. The learned potential is poor for open 4f shells, so it melted Y in place of Dy, and only the DFT relaxation tells the two apart. There Dy is trivalent, with its 4f electrons held in the core, so their levels are left out of the gap. The learned potential is poor for open 4f shells, so it melted Y in place of Gd, and only the DFT relaxation tells the two apart. There Gd is trivalent, with its 4f electrons held in the core, so their levels are left out of the gap. Our DFT code has no PAW file of Eu, Gd or Yb with 4f in the core, so VASP calculated these cells. The undoped ones are our DFT code's. The blank's layer has as many cations as this one. What HSE06 adds to the blank is taken from a blank with eight. No cell was tested for whether bonds still join the silica to the hafnia.", "check_against_measurements": "At this dose the method failed its check. With La, Al and Y, mean shifts from the blank were 0.165 V off, where predicting no shift gives 0.166, though the three came out in the measured order. From the stack with no layer, which wasn't the check's zero, they were 0.05 V off. The measured values were interpolated or scaled from other doses, and the other elements and quantities are unchecked at this one. Measured with Dy alone, in other stacks: about −0.25 V from a 1 nm cap, of which an unknown share reached the interface (Van Elshocht et al., Journal of Vacuum Science and Technology B 27, 209, 2009). Measured with Gd alone, in other stacks: about −0.35 V from a cap of unknown dose, though +0.11 V without the gate's silicon overlayer (Caraveo-Frescas et al., Applied Physics Letters, 2012).", "limits": "There is no silicon channel, gate metal or fixed charge, and the layer was put at the interface by hand. The potentials have no explicit long-range electrostatics. PET-MAD's energies favour large dipoles more than r²SCAN's do, so it probably exaggerates differences between layers. The slab's free faces can set its gap. The melt's height is fixed by an assumed volume for each oxide, which the added thickness mostly repeats.", "note": "This is one small glass. Its step scatters from glass to glass by 0.6 to 1.2 V, depending on the layer, so only the mean of many is a prediction. A state's shares are of its weight inside VASP's PAW spheres, and another division would give other shares.", "caution": "Some of these results are doubtful; see the notes after them.", "zero_of_the_shifts": "The blank only adds HfO₂ to HfO₂, which should shift nothing, yet its vacuum step lies 0.21 ± 0.05 V from that of the stack with no layer, for an unknown cause. So the zero of these shifts is unsure by about that much, and those from the blank were mostly more negative than the measured ones.", "threshold_shift_of_all_cells_V": {"mean": -0.305, "standard_error": 0.072, "cells": 127, "mean_from_the_stack_with_no_layer": -0.09}, "r2SCAN": {"vacuum_step_hafnia_less_silica_eV": -1.134, "slab_gap_eV": 4.384, "highest_filled_state_shares": {"O": 0.9, "Si": 0.0, "Hf": 0.06, "Gd": 0.02, "Dy": 0.02}, "lowest_empty_state_shares": {"O": 0.14, "Si": 0.0, "Hf": 0.86, "Gd": 0.0, "Dy": 0.0}, "threshold_shift_V": -0.821, "largest_force_left_eV_per_angstrom": 1.035, "dopants": {"Dy": {"effective_coordination_number": 4.85, "oxygen_bond_angstrom": 2.223, "share_of_its_oxygens_on_Si": 0.38, "share_of_its_oxygens_on_Hf": 0.62}, "Gd": {"effective_coordination_number": 5.37, "oxygen_bond_angstrom": 2.307, "share_of_its_oxygens_on_Si": 0.27, "share_of_its_oxygens_on_Hf": 0.91}}, "Si_O_Si_bridges": 42, "oxygens_on_one_Si": 12, "O_O_bonds": 0}, "structure_from_the_learned_potentials": {"cell_angstrom": [10.5, 10.5, 28.0], "elements": "O O O O O Si O Si O O O O Si O Si O Si O Si O O O O Si O Si Si Si O Si O O O Si O Si Si O Si Si O O Si O O Si O Si O O O O O O O Si Si O O O O Si O O O O O O Si O O Si O O O O Hf O Hf Hf Hf Hf O O O O O O O Hf O O O O O O Hf O Hf Hf O O O O O O Hf O O O O Hf O Hf O O O Hf O Hf O O O O Hf O O O O O Hf Hf Hf O O Hf Hf O O Hf O Hf Hf Hf Gd O O Dy Dy O Gd O O O", "tags": "1110100010101001100111111110100100011111110100100011001110100000010000101121112222212122212111212212111121221121212122222211221222121111121121121111111111", "positions_angstrom": [[4.363, 1.607, 10.557], [2.426, 7.632, 9.859], [6.084, 5.551, 11.561], [7.817, 4.798, 8.025], [8.153, 2.098, 12.011], [1.522, 1.25, 6.274], [5.402, 3.393, 7.768], [4.64, 0.647, 6.405], [1.187, 4.873, 16.705], [2.52, 8.545, 5.454], [4.253, 4.516, 9.832], [1.077, 5.396, 6.755], [4.603, 0.361, 9.531], [9.558, 6.74, 7.986], [8.636, 4.002, 6.868], [9.319, 1.263, 9.482], [2.355, 7.181, 11.436], [3.071, 0.876, 6.16], [10.462, 2.067, 8.627], [3.453, 6.002, 11.749], [7.99, 7.732, 15.729], [7.598, 6.731, 9.79], [2.668, 8.401, 12.4], [10.081, 5.524, 11.476], [6.041, 10.334, 12.714], [9.024, 7.371, 16.966], [6.725, 9.649, 11.45], [1.106, 8.886, 6.171], [10.41, 3.974, 12.011], [4.436, 5.568, 5.773], [0.708, 10.421, 5.711], [0.778, 2.92, 9.735], [4.964, 9.688, 5.771], [10.241, 6.297, 6.566], [1.336, 2.779, 5.668], [1.426, 4.014, 15.299], [4.593, 4.945, 11.359], [8.285, 10.131, 11.215], [3.796, 2.183, 11.993], [8.999, 1.084, 11.088], [4.617, 3.604, 12.328], [9.68, 5.159, 9.962], [2.011, 4.146, 6.301], [0.011, 1.395, 11.796], [1.316, 8.785, 7.798], [4.153, 4.334, 8.252], [2.301, 2.806, 11.808], [5.995, 3.208, 6.244], [0.04, 7.7, 5.788], [4.352, 5.691, 7.394], [0.85, 6.482, 11.654], [5.875, 2.127, 15.434], [7.597, 3.036, 6.138], [9.241, 5.176, 5.899], [3.145, 10.122, 9.46], [0.815, 2.75, 11.314], [7.279, 6.61, 11.37], [9.753, 3.099, 7.61], [8.685, 6.125, 12.14], [5.626, 4.54, 5.379], [3.855, 8.33, 7.693], [4.02, 8.399, 6.063], [4.667, 7.1, 5.327], [5.421, 1.825, 5.639], [1.115, 1.322, 7.819], [5.794, 9.916, 10.135], [2.792, 3.655, 7.654], [5.012, 0.698, 7.989], [2.661, 8.774, 8.715], [3.067, 4.83, 5.259], [3.737, 1.158, 13.191], [8.626, 5.834, 8.954], [2.147, 0.381, 19.113], [4.028, 3.187, 16.973], [2.21, 2.045, 22.74], [6.605, 4.806, 16.64], [3.939, 9.694, 18.619], [5.502, 8.547, 17.928], [7.459, 8.442, 22.313], [2.208, 5.856, 21.218], [0.459, 8.443, 22.316], [0.46, 3.192, 22.315], [7.46, 6.969, 20.925], [5.722, 0.39, 19.1], [0.458, 9.694, 20.731], [4.093, 5.964, 16.958], [0.46, 1.721, 20.925], [5.71, 7.297, 22.739], [0.46, 4.444, 20.732], [5.188, 7.617, 16.043], [9.207, 9.736, 22.686], [3.37, 8.112, 15.448], [2.178, 5.758, 19.035], [7.797, 2.647, 17.78], [9.208, 2.045, 22.739], [0.047, 2.663, 17.882], [3.96, 8.442, 22.316], [7.458, 1.72, 20.925], [2.199, 1.836, 17.433], [5.708, 5.856, 21.217], [5.803, 6.26, 14.664], [2.333, 3.239, 18.84], [5.746, 5.718, 19.144], [5.594, 9.312, 15.091], [2.209, 7.296, 22.741], [7.366, 0.21, 16.95], [5.708, 0.607, 21.215], [9.209, 7.295, 22.74], [5.634, 3.254, 18.876], [8.313, 7.872, 18.335], [3.957, 4.442, 20.734], [0.61, 9.53, 18.521], [7.458, 9.693, 20.729], [7.66, 5.659, 15.238], [3.957, 9.692, 20.732], [3.921, 0.622, 17.225], [2.206, 9.737, 22.689], [2.208, 0.607, 21.216], [0.459, 6.97, 20.926], [9.209, 0.607, 21.214], [5.709, 2.046, 22.74], [5.708, 4.488, 22.691], [1.736, 2.456, 15.616], [9.222, 5.224, 19.15], [7.459, 3.192, 22.316], [3.959, 1.72, 20.926], [10.496, 4.066, 14.55], [3.959, 6.968, 20.929], [7.457, 4.443, 20.732], [2.206, 4.487, 22.692], [7.327, 4.512, 18.566], [9.209, 5.856, 21.216], [5.705, 1.875, 17.432], [2.693, 4.741, 14.634], [6.812, 8.065, 11.842], [9.227, 1.381, 17.123], [4.018, 4.588, 18.547], [9.208, 4.485, 22.689], [9.188, 0.084, 18.892], [9.144, 2.934, 13.642], [5.709, 9.738, 22.688], [0.573, 4.432, 18.629], [7.282, 9.533, 18.592], [3.959, 3.191, 22.316], [2.107, 6.88, 16.744], [0.032, 8.008, 17.111], [8.943, 1.51, 15.049], [3.914, 9.57, 13.683], [6.911, 0.438, 14.662], [9.105, 5.772, 16.686], [4.739, 4.179, 15.102], [0.597, 0.31, 17.041], [7.699, 4.105, 14.025], [2.375, 8.488, 18.266]]}, "structure_after_r2SCAN": {"cell_angstrom": [10.5, 10.5, 28.0], "elements": "O O O O O Si O Si O O O O Si O Si O Si O Si O O O O Si O Si Si Si O Si O O O Si O Si Si O Si Si O O Si O O Si O Si O O O O O O O Si Si O O O O Si O O O O O O Si O O Si O O O O Hf O Hf Hf Hf Hf O O O O O O O Hf O O O O O O Hf O Hf Hf O O O O O O Hf O O O O Hf O Hf O O O Hf O Hf O O O O Hf O O O O O Hf Hf Hf O O Hf Hf O O Hf O Hf Hf Hf Gd O O Dy Dy O Gd O O O", "tags": "1110100010101001100111111110100100011111110100100011001110100000010000101121112222212122212111212212111121221121212122222211221222121111121121121111111111", "positions_angstrom": [[4.38, 1.598, 10.596], [2.412, 7.611, 9.818], [6.028, 5.627, 11.486], [7.817, 4.798, 8.025], [8.1, 2.322, 11.906], [1.522, 1.25, 6.274], [5.402, 3.393, 7.768], [4.64, 0.647, 6.405], [0.716, 5.275, 16.652], [2.52, 8.545, 5.454], [4.192, 4.543, 9.819], [1.077, 5.396, 6.755], [4.6, 0.363, 9.541], [9.558, 6.74, 7.986], [8.636, 4.002, 6.868], [9.264, 1.318, 9.464], [2.275, 7.202, 11.393], [3.071, 0.876, 6.16], [10.462, 2.067, 8.627], [3.41, 6.075, 11.745], [7.228, 8.082, 15.892], [7.608, 6.756, 9.768], [2.48, 8.475, 12.305], [10.078, 5.461, 11.467], [5.944, 10.246, 12.741], [8.465, 7.835, 16.979], [6.684, 9.646, 11.48], [1.106, 8.886, 6.171], [10.438, 3.952, 12.06], [4.436, 5.568, 5.773], [0.708, 10.421, 5.711], [0.774, 2.879, 9.781], [4.964, 9.688, 5.771], [10.241, 6.297, 6.566], [1.336, 2.779, 5.668], [0.864, 4.45, 15.221], [4.542, 5.026, 11.321], [8.172, 10.275, 11.238], [3.835, 2.224, 12.027], [8.926, 1.189, 11.081], [4.522, 3.711, 12.285], [9.647, 5.102, 9.955], [2.011, 4.146, 6.301], [-0.068, 1.336, 11.78], [1.316, 8.785, 7.798], [4.153, 4.334, 8.252], [2.258, 2.595, 11.886], [5.995, 3.208, 6.244], [0.04, 7.7, 5.788], [4.352, 5.691, 7.394], [0.8, 6.477, 11.589], [5.296, 2.653, 15.489], [7.597, 3.036, 6.138], [9.241, 5.176, 5.899], [3.137, 10.129, 9.454], [0.774, 2.676, 11.371], [7.285, 6.612, 11.343], [9.753, 3.099, 7.61], [8.649, 6.019, 12.104], [5.626, 4.54, 5.379], [3.855, 8.33, 7.693], [4.02, 8.399, 6.063], [4.667, 7.1, 5.327], [5.421, 1.825, 5.639], [1.115, 1.322, 7.819], [5.744, 9.872, 10.153], [2.792, 3.655, 7.654], [5.012, 0.698, 7.989], [2.661, 8.774, 8.715], [3.067, 4.83, 5.259], [4.034, 1.351, 13.372], [8.626, 5.834, 8.954], [1.541, 0.823, 19.064], [3.394, 3.622, 16.973], [1.598, 2.468, 22.684], [6.153, 5.292, 16.669], [3.346, 10.151, 18.584], [4.934, 8.989, 17.949], [6.848, 8.866, 22.257], [1.596, 6.28, 21.162], [-0.152, 8.867, 22.259], [-0.152, 3.616, 22.259], [6.848, 7.393, 20.869], [5.132, 0.824, 19.055], [-0.153, 10.118, 20.674], [3.601, 6.362, 16.912], [-0.152, 2.144, 20.869], [5.099, 7.721, 22.683], [-0.152, 4.867, 20.676], [4.812, 7.989, 16.088], [8.596, 10.16, 22.63], [2.99, 8.433, 15.36], [1.576, 6.192, 18.98], [7.171, 3.048, 17.791], [8.597, 2.468, 22.683], [-0.594, 3.161, 17.764], [3.348, 8.866, 22.26], [6.847, 2.143, 20.869], [1.574, 2.288, 17.382], [5.097, 6.279, 21.161], [5.374, 6.67, 14.636], [1.682, 3.668, 18.805], [5.131, 6.119, 19.104], [5.119, 9.744, 15.203], [1.597, 7.719, 22.685], [6.784, 0.646, 16.886], [5.096, 1.03, 21.158], [8.597, 7.719, 22.684], [4.994, 3.671, 18.858], [7.853, 8.375, 18.391], [3.345, 4.866, 20.678], [0.011, 9.995, 18.469], [6.847, 10.117, 20.673], [7.217, 6.008, 15.24], [3.346, 10.116, 20.676], [3.309, 1.073, 17.205], [1.595, 10.161, 22.633], [1.597, 1.031, 21.16], [-0.152, 7.394, 20.87], [8.598, 1.031, 21.158], [5.097, 2.47, 22.684], [5.097, 4.911, 22.635], [1.137, 2.882, 15.539], [8.597, 5.651, 19.07], [6.847, 3.615, 22.259], [3.348, 2.144, 20.87], [9.914, 4.581, 14.491], [3.347, 7.392, 20.873], [6.845, 4.866, 20.676], [1.594, 4.91, 22.636], [6.7, 4.881, 18.589], [8.598, 6.28, 21.16], [5.072, 2.304, 17.424], [2.126, 5.145, 14.508], [6.916, 8.074, 11.853], [8.612, 1.822, 17.089], [3.384, 5.01, 18.522], [8.597, 4.909, 22.632], [8.594, 0.557, 18.852], [8.667, 3.348, 13.603], [5.098, 10.161, 22.632], [-0.04, 4.89, 18.552], [6.698, 9.989, 18.552], [3.348, 3.615, 22.26], [1.592, 7.345, 16.661], [-0.549, 8.54, 17.002], [8.338, 1.968, 15.008], [3.67, 9.67, 13.594], [6.239, 0.949, 14.605], [8.748, 6.28, 16.568], [4.182, 4.656, 15.122], [-0.01, 0.786, 17.005], [7.169, 4.464, 13.976], [1.795, 8.967, 18.187]]}, "notes_on_the_results": {"known_limit": "Where our DFT code holds a lanthanide's 4f shell in the core, it uses pslibrary's PAW files with an added f projector. That projector was set by agreement with VASP, so a repeat in VASP isn't wholly independent. "}, "run_times": ["melt and quench of 2 cells with the learned potential PET-MAD, 64 runs (154 atoms): 1,922 to 4,210 s each on 4 vCPUs (AMD EPYC, Intel Xeon).", "r²SCAN relaxation in VASP, 128 runs (154 atoms): 624 to 10,352 s each on 16 vCPUs (AMD EPYC, Intel Xeon).", "HSE06 single point in VASP, 4 runs (154 atoms): 999 to 1,909 s each on 16 vCPUs (AMD EPYC, Intel Xeon)."]}